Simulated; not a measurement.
{"formula": "Ti4Mn3Co", "space_group": "P4/mmm", "property": "Bader charges", "method": {"name": "r²SCAN, with Bader's analysis of the density", "program": "our DFT code", "known_error": "In our tests on over 100 crystals, our DFT code's and VASP's mean charges of an element differed by 0.01 e in the median, and by about 0.3 e at most, in perchlorates, where our DFT code's match a calculation with all the electrons."}, "notes": ["Sites are numbered by element in the order of the structure's list, and are given only where an element's atoms differ by 0.05 e or more.", "A Bader charge is not an oxidation state: in a salt it's usually smaller, and in an alloy it also counts how the atoms share the space.", "Our own script averages the atoms' charges, and gives any maximum of the density on a bond between two like atoms of a non-metal or metalloid to those atoms.", "Electrons between the atoms, as in an electride, count as an atom's unless the density has a maximum there.", "The remaining notes are on the crystal's structure and ground state.", "r²SCAN puts the magnetic metals Cr, Fe and Co too low in energy beside many of their compounds, so one that has been made can seem unstable, most of all where that element is among its competing phases.", "r²SCAN can give a metal moments that are too large, or that the real one lacks, and can choose the wrong order."], "structure": {"cell": {"a": 2.993, "c": 11.993}, "sites": [["Ti", "2g", 0, 0, 0.1345], ["Ti", "2g", 0, 0, 0.3752], ["Mn", "1c", 0.5, 0.5, 0], ["Mn", "2h", 0.5, 0.5, 0.2541], ["Co", "1d", 0.5, 0.5, 0.5]], "relaxed_in": "r²SCAN", "starting_structure": "a guess, made by putting other elements into a known structure and scaling its cell"}, "values": {"mean_charges_e": {"Ti": 1.17, "Mn": -1.12, "Co": -1.31}, "charges_of_unlike_sites_e": {"Ti1": 1.11, "Ti2": 1.23, "Mn1": -0.96, "Mn2": -1.2}, "mean_basin_volumes_Å3": {"Ti": 10.1, "Mn": 16.7, "Co": 16.8}}, "ground_state": {"method": "r²SCAN", "program": "our DFT code", "energy_above_hull_meV_per_atom": 4, "magnetic_order": "ferrimagnetic"}, "run_times": {"this_property": ["Our DFT code, r²SCAN single point with Bader charges (8 atoms, 864 k-points, spin-polarised): 3.4 min on 4 vCPUs (Intel Xeon)."]}}